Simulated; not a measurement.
{"material": "amorphous Si₀.₆Sr₀.₄O₁.₆ on 4H-SiC", "family": "amorphous insulators on GaN and silicon carbide", "design": {"channel": "4H-SiC", "host": "Si", "guest": "Sr", "share": 0.4, "nitrogen": 0}, "what": "one cell of amorphous Si₀.₆Sr₀.₄O₁.₆", "formula": "Sr17O69Si26", "method": "Quenched from the melt with the learned potential PET-MAD, which also gave the vibrations, and relaxed with its cell in r²SCAN (our DFT code). The gap with vibrations is from one snapshot, so its difference from the gap at rest is noisy. A gap is at Γ. It passes over one filled level for every 20 anions, and up to as many empty ones that are spread over fewer than ten atoms. The optical permittivity is from r²SCAN in VASP.", "check_against_measurements": {"summary": "Barriers for holes were compared with 18 photoemission values from three groups, mostly of simple oxides on GaN. A change of insulator within one group's values was 0.63 eV off, against 1.03 eV for predicting no change, but among the metal oxides alone it was hardly better than predicting no change. Barriers for electrons failed the same check (1.6 eV off, no better than no change), and oxynitrides, the interface's own dipole and the other properties are unchecked.", "properties": {"barrier for holes": {"bar": "missed, with an error in a change of 0.63 eV, where 0.5 was allowed and predicting no change gives 1.03", "least_change_taken_as_resolved": "0.65 eV"}}, "failed": {"barrier for electrons": "an error in a change of 1.63 eV, against a bar of 0.50 and 1.60 for predicting no change"}}, "known_limit": "Against 12 measured cases on GaN and SiC, ten of this method's conduction edges were within about 0.8 eV, as often high as low. MgO's was about 3 eV too low, and that of an oxide of Al and Ti 1.5 eV too high. So a change in the barrier for electrons between insulators was no better than predicting none.", "caveats": ["By our own rule, a cell is partly crystallised if its cations' strongest Bragg peak is over half a perfect crystal's. Glassy ones have 0.15 to 0.4 of it, and some lie between.", "The hybrid's gaps of these glasses can miss those of real films by about 2 eV either way. Silica's is 9.9 eV against a measured 8.9 (Afanas'ev and Stesmans, 2000), and MgO's barriers on GaN are 2.3 eV for holes and 0.1 for electrons, against a measured 1.2 and 2.8 (Supardan and colleagues, 2019)."], "quench_ps": 13.8, "partly_crystallised": false, "density_g_cm3": 3.268, "optical_permittivity_zz": 2.531, "gap_ev": {"r2scan": 4.618, "hse06": 5.656, "dielectric_dependent_pbe0": 7.743, "dielectric_dependent_pbe0_with_vibrations": 7.593}, "cations": {"Si": {"anions_around": 4.038, "median_bond_angstrom": 1.632}, "Sr": {"anions_around": 6.588, "median_bond_angstrom": 2.593}}, "largest_force_left_ev_angstrom": 0.053, "structure_from_learned_potential": {"lattice_angstrom": [[12.008, 0.0, 0.0], [0.0, 12.008, 0.0], [0.0, 0.0, 12.008]], "sites_fractional": [["O", 0.882, 0.9904, 0.0349], ["O", 0.203, 0.2988, 0.4787], ["O", 0.8433, 0.6619, 0.2288], ["O", 0.4906, 0.5361, 0.1579], ["Si", 0.4878, 0.119, 0.5042], ["Si", 0.6931, 0.8646, 0.5631], ["Si", 0.7115, 0.6418, 0.2328], ["Si", 0.5629, 0.6051, 0.8238], ["O", 0.2595, 0.4826, 0.0528], ["O", 0.9675, 0.0351, 0.4965], ["O", 0.5173, 0.0842, 0.6248], ["Si", 0.1565, 0.8545, 0.6613], ["O", 0.4168, 0.2413, 0.4929], ["O", 0.0507, 0.297, 0.3114], ["O", 0.5198, 0.9028, 0.8407], ["Sr", 0.2701, 0.6675, 0.1846], ["Si", 0.5302, 0.6399, 0.0728], ["O", 0.8828, 0.2634, 0.1102], ["O", 0.0211, 0.8, 0.6674], ["Si", 0.8228, 0.991, 0.915], ["O", 0.732, 0.8901, 0.9032], ["Si", 0.3065, 0.2904, 0.7943], ["O", 0.5908, 0.4104, 0.5514], ["Si", 0.9768, 0.6305, 0.2391], ["O", 0.2398, 0.8487, 0.0721], ["O", 0.1727, 0.4791, 0.3573], ["Si", 0.1977, 0.4846, 0.9333], ["O", 0.6326, 0.4973, 0.7778], ["O", 0.9037, 0.941, 0.3119], ["O", 0.8084, 0.1298, 0.3672], ["O", 0.1236, 0.9271, 0.778], ["O", 0.2838, 0.306, 0.6636], ["O", 0.2584, 0.7736, 0.6838], ["Si", 0.7171, 0.4297, 0.508], ["O", 0.0565, 0.7289, 0.1994], ["O", 0.753, 0.7393, 0.5474], ["O", 0.73, 0.2995, 0.758], ["O", 0.6455, 0.3463, 0.9467], ["O", 0.8318, 0.4543, 0.8737], ["Si", 0.3219, 0.322, 0.5381], ["Sr", 0.9612, 0.5802, 0.9554], ["Sr", 0.4219, 0.1864, 0.2771], ["O", 0.6439, 0.7137, 0.8094], ["Sr", 0.968, 0.1007, 0.1906], ["O", 0.6502, 0.6842, 0.1211], ["O", 0.9134, 0.9662, 0.809], ["O", 0.7363, 0.3346, 0.4094], ["O", 0.58, 0.8125, 0.5052], ["Sr", 0.6952, 0.1988, 0.0703], ["O", 0.7572, 0.9564, 0.4903], ["Sr", 0.3459, 0.8063, 0.8907], ["Si", 0.7098, 0.4058, 0.8461], ["Sr", 0.9118, 0.6143, 0.5882], ["O", 0.9421, 0.2478, 0.6985], ["O", 0.0818, 0.4131, 0.9397], ["O", 0.0859, 0.1355, 0.9972], ["O", 0.2037, 0.2029, 0.8241], ["Sr", 0.3691, 0.8498, 0.4746], ["Si", 0.2582, 0.9293, 0.1791], ["O", 0.4204, 0.0386, 0.4233], ["Sr", 0.0819, 0.12, 0.6244], ["Si", 0.1699, 0.3416, 0.3527], ["O", 0.7308, 0.5568, 0.47], ["Si", 0.6444, 0.6829, 0.472], ["O", 0.355, 0.028, 0.1511], ["O", 0.9925, 0.5208, 0.1632], ["O", 0.7617, 0.197, 0.5734], ["Sr", 0.8753, 0.3845, 0.2576], ["O", 0.4314, 0.7239, 0.0632], ["O", 0.2935, 0.2078, 0.0327], ["O", 0.5583, 0.3253, 0.1849], ["Si", 0.6378, 0.8498, 0.8143], ["Si", 0.4967, 0.4834, 0.4856], ["O", 0.5969, 0.1618, 0.4251], ["O", 0.9972, 0.6086, 0.376], ["Si", 0.7232, 0.2003, 0.4448], ["O", 0.6524, 0.7008, 0.3373], ["O", 0.6892, 0.5042, 0.2384], ["O", 0.1745, 0.6041, 0.8795], ["Si", 0.5628, 0.4482, 0.234], ["Si", 0.2057, 0.1393, 0.9445], ["Sr", 0.5748, 0.1174, 0.8066], ["Si", 0.8216, 0.2827, 0.6606], ["Si", 0.3789, 0.0933, 0.0343], ["Si", 0.9988, 0.8625, 0.7923], ["O", 0.5037, 0.4512, 0.3557], ["O", 0.2947, 0.8577, 0.286], ["O", 0.8192, 0.4077, 0.5951], ["Sr", 0.039, 0.8702, 0.0591], ["Si", 0.1274, 0.5848, 0.4315], ["O", 0.1782, 0.9324, 0.556], ["O", 0.1393, 0.9899, 0.2064], ["Sr", 0.9337, 0.2624, 0.9083], ["O", 0.7662, 0.1111, 0.8957], ["O", 0.9838, 0.773, 0.888], ["O", 0.1017, 0.5572, 0.5597], ["O", 0.5554, 0.5726, 0.9581], ["Si", 0.8637, 0.0079, 0.4191], ["Sr", 0.2659, 0.5766, 0.6934], ["O", 0.2058, 0.6894, 0.4087], ["O", 0.3723, 0.4507, 0.5308], ["O", 0.5255, 0.614, 0.5033], ["Sr", 0.1285, 0.3337, 0.1176], ["O", 0.5042, 0.1288, 0.0251], ["O", 0.441, 0.6262, 0.779], ["Sr", 0.0905, 0.8732, 0.3729], ["Sr", 0.4518, 0.3766, 0.9969], ["O", 0.4252, 0.2524, 0.831], ["O", 0.2984, 0.0349, 0.9369], ["O", 0.6846, 0.8971, 0.6921], ["O", 0.2834, 0.4146, 0.8466], ["O", 0.2659, 0.3043, 0.2685]]}, "structure_after_r2scan": {"lattice_angstrom": [[11.51, -0.317, 0.253], [-0.317, 11.933, -0.112], [0.253, -0.112, 12.312]], "sites_fractional": [["O", 0.8542, 0.0087, 0.0452], ["O", 0.1853, 0.2873, 0.4757], ["O", 0.8483, 0.6486, 0.2159], ["O", 0.4799, 0.5306, 0.1586], ["Si", 0.4778, 0.1116, 0.4954], ["Si", 0.695, 0.8608, 0.564], ["Si", 0.709, 0.6393, 0.2358], ["Si", 0.5578, 0.6046, 0.8293], ["O", 0.2832, 0.4686, 0.012], ["O", 0.9777, 0.0349, 0.4777], ["O", 0.4973, 0.0775, 0.6143], ["Si", 0.1623, 0.8561, 0.6724], ["O", 0.4069, 0.2318, 0.4801], ["O", 0.0378, 0.3046, 0.31], ["O", 0.5154, 0.8966, 0.8369], ["Sr", 0.2618, 0.6759, 0.1922], ["Si", 0.5257, 0.6392, 0.078], ["O", 0.9011, 0.2768, 0.1049], ["O", 0.0212, 0.8, 0.6996], ["Si", 0.819, 0.9969, 0.9207], ["O", 0.7339, 0.8866, 0.896], ["Si", 0.2974, 0.2819, 0.7818], ["O", 0.5867, 0.3983, 0.5438], ["Si", 0.9862, 0.6368, 0.245], ["O", 0.2269, 0.8523, 0.0758], ["O", 0.1712, 0.4814, 0.3811], ["Si", 0.2024, 0.4792, 0.9096], ["O", 0.6176, 0.4901, 0.7841], ["O", 0.9061, 0.9426, 0.2982], ["O", 0.8157, 0.1287, 0.3665], ["O", 0.1488, 0.925, 0.7935], ["O", 0.2692, 0.2538, 0.6546], ["O", 0.2681, 0.7769, 0.6744], ["Si", 0.7214, 0.427, 0.5046], ["O", 0.0592, 0.7503, 0.2237], ["O", 0.7568, 0.7375, 0.5517], ["O", 0.7308, 0.3055, 0.7577], ["O", 0.6866, 0.3703, 0.9539], ["O", 0.8426, 0.4976, 0.8248], ["Si", 0.3072, 0.3021, 0.5368], ["Sr", 0.9697, 0.584, 0.9593], ["Sr", 0.4007, 0.1795, 0.276], ["O", 0.6477, 0.7112, 0.7959], ["Sr", 0.9786, 0.1237, 0.2009], ["O", 0.6469, 0.6866, 0.1328], ["O", 0.9347, 0.9774, 0.8334], ["O", 0.7479, 0.3323, 0.4081], ["O", 0.5777, 0.8028, 0.5113], ["Sr", 0.7067, 0.2008, 0.0627], ["O", 0.7587, 0.9528, 0.4852], ["Sr", 0.3311, 0.7956, 0.8967], ["Si", 0.7225, 0.421, 0.8369], ["Sr", 0.8923, 0.6137, 0.6507], ["O", 0.9467, 0.2528, 0.6931], ["O", 0.0779, 0.4118, 0.9385], ["O", 0.0841, 0.115, 0.0104], ["O", 0.1932, 0.1993, 0.8407], ["Sr", 0.3672, 0.8421, 0.4745], ["Si", 0.2648, 0.932, 0.1773], ["O", 0.4089, 0.0297, 0.4145], ["Sr", 0.0807, 0.1175, 0.6176], ["Si", 0.1607, 0.3463, 0.3573], ["O", 0.7325, 0.5546, 0.4695], ["Si", 0.6474, 0.6751, 0.4762], ["O", 0.378, 0.0221, 0.1368], ["O", 0.029, 0.5368, 0.1638], ["O", 0.7613, 0.1977, 0.5719], ["Sr", 0.8744, 0.4017, 0.2489], ["O", 0.4258, 0.7216, 0.069], ["O", 0.3007, 0.2017, 0.0371], ["O", 0.5458, 0.32, 0.1807], ["Si", 0.6379, 0.8479, 0.8079], ["Si", 0.49, 0.4691, 0.4857], ["O", 0.598, 0.1562, 0.4239], ["O", 0.9888, 0.5996, 0.373], ["Si", 0.7288, 0.1984, 0.4451], ["O", 0.6605, 0.6987, 0.345], ["O", 0.6789, 0.5017, 0.2404], ["O", 0.1756, 0.6028, 0.8704], ["Si", 0.5459, 0.4427, 0.2334], ["Si", 0.2081, 0.13, 0.9524], ["Sr", 0.5714, 0.1118, 0.7881], ["Si", 0.8241, 0.2875, 0.6573], ["Si", 0.3913, 0.0924, 0.0248], ["Si", 0.0147, 0.8688, 0.8213], ["O", 0.4877, 0.4421, 0.3566], ["O", 0.3007, 0.859, 0.2782], ["O", 0.8205, 0.4097, 0.5922], ["Sr", 0.0117, 0.8878, 0.0949], ["Si", 0.1121, 0.5898, 0.4423], ["O", 0.1718, 0.9346, 0.569], ["O", 0.1573, 0.0086, 0.2178], ["Sr", 0.9538, 0.2444, 0.9005], ["O", 0.7666, 0.1128, 0.8857], ["O", 0.9933, 0.7862, 0.9202], ["O", 0.0778, 0.5699, 0.568], ["O", 0.5626, 0.582, 0.9618], ["Si", 0.8667, 0.0063, 0.4076], ["Sr", 0.2654, 0.5814, 0.6789], ["O", 0.1996, 0.6967, 0.4187], ["O", 0.3617, 0.4329, 0.5424], ["O", 0.5204, 0.6015, 0.5071], ["Sr", 0.1368, 0.3525, 0.1155], ["O", 0.5182, 0.1386, 0.9953], ["O", 0.4303, 0.6229, 0.7951], ["Sr", 0.0984, 0.8857, 0.3801], ["Sr", 0.4698, 0.3701, 0.9853], ["O", 0.4225, 0.26, 0.8184], ["O", 0.3056, 0.0327, 0.9328], ["O", 0.6882, 0.902, 0.689], ["O", 0.2616, 0.4113, 0.8013], ["O", 0.2618, 0.3161, 0.2703]]}, "run_times": ["r²SCAN and HSE06 on the channel's crystal in our DFT code (8 atoms): 8 s on 16 vCPUs (Intel Xeon).", "melt, quench and vibrations of the glass with PET-MAD, 6 runs (112 atoms): 1,061 to 1,990 s each on 4 vCPUs (AMD EPYC, Intel Xeon).", "r²SCAN relaxation of the glass in our DFT code, 6 runs (112 atoms): 178 to 519 s each on 16 vCPUs (AMD EPYC, Intel Xeon).", "levels of the glass in our DFT code, once with HSE06 and twice with dielectric-dependent PBE0, 6 runs (112 atoms): 252 to 807 s each on 16 vCPUs (AMD EPYC).", "melt and quench of the insulator on the channel with PET-MAD, 10 runs (284 atoms): 754 to 1,979 s each on 16 vCPUs (AMD EPYC, Intel Xeon).", "r²SCAN relaxation of the stack in our DFT code, 10 runs (380 atoms): 244 to 595 s each on 16 vCPUs (AMD EPYC, Intel Xeon)."]}